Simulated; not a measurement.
{"formula": "Cs2KAlF6", "space_group": "Fm-3m", "property": "spin–orbit splittings at the band edges", "method": {"name": "r²SCAN with spin–orbit coupling", "program": "dft", "known_error": "In our tests on 11 semiconductors with no atom heavier than tellurium, r²SCAN's split-off energies were typically 5% under the measured ones (in Carrier and Wei, arXiv:cond-mat/0403409), while its gaps are usually too narrow, and its spin splittings have had only one test against measurement (Sakano et al., arXiv:1205.3005)."}, "notes": ["The bands, and so the gap, were made self-consistent with spin–orbit coupling, with no atom moved.", "The crystal has an inversion, which with time reversal keeps every level twofold, so no band's spins are split.", "The remaining notes are on the crystal's structure and ground state.", "The gap of a halide in r²SCAN is typically 25 to 35% too narrow, by our tests."], "structure": {"cell": {"a": 8.865}, "sites": [["Cs", "8c", 0.25, 0.25, 0.25], ["K", "4a", 0, 0, 0], ["Al", "4b", 0.5, 0.5, 0.5], ["F", "24e", 0.294, 0, 0]], "relaxed_in": "r²SCAN", "starting_structure": "a calculated one from the Materials Project"}, "values": {"r²SCAN_gap_without_the_coupling_eV": 7.97, "r²SCAN_gap_with_the_coupling_eV": 7.97, "valence_top_at": "Γ", "conduction_bottom_at": "Γ", "valence_split_off_energy_eV": 0.032, "valence_spin_splitting_meV": 0, "valence_spin_splitting_coefficient_α_eV_Å": 0, "conduction_spin_splitting_meV": 0, "conduction_spin_splitting_coefficient_α_eV_Å": 0}, "ground_state": {"method": "r²SCAN", "program": "dft", "energy_above_hull_meV_per_atom": 0, "magnetic_order": "none"}, "notes_on_the_results": {"notes": ["Without the coupling, the valence edge at Γ is a threefold level. With it, the edge there is fourfold, counting spins, and a twofold level lies 32 meV lower, which is the split-off energy.", "Without the coupling, the conduction edge isn't a threefold level that lies clear of the other bands, so it gets no split-off energy."]}, "run_times": {"this_property": ["r²SCAN+SOC single point with band energies (10 atoms, 4×4×4 k-mesh, with a search for the band edges over many further k-points): 5 s on 16 vCPUs (AMD EPYC)."]}}